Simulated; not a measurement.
{"formula": "TlCuThTe3", "space_group": "Cmcm", "property": "refractive index and optical absorption", "method": {"name": "r²SCAN+rVV10 by independent particles, moved to HSE06's gap, without excitons, local fields, phonons or spin–orbit coupling", "program": "dft", "known_error": "In our tests on 54 crystals with direct gaps over 1.2 eV, it missed the refractive index measured below the gap by 3% on average, while Abbe numbers were about a quarter too high, and absorption near the edge was often only half the measured."}, "notes": ["If p, d or f levels of Tl and Te form a band edge, spin–orbit coupling mixes them, which can brighten a weak or forbidden transition, though not one that parity forbids, and can shrink the spread between polarisations.", "The onsets share the error of HSE06's gap. In our tests on 80 compounds of Cu or Ag, HSE06 missed the measured gap by 0.35 eV on average, and was usually too narrow.", "Coordinates of k are in the reciprocal axes of the conventional cell.", "The remaining notes are on the crystal's structure and ground state.", "r²SCAN+rVV10 puts Cu's and Ag's filled d levels too high, so such a compound's gap is typically 0.6 to 1.1 eV too narrow, and can close."], "caution": "Some of these results are doubtful; see the notes after them.", "values": {"refractive_index_at_long_wavelengths": 3.12, "electronic_permittivity": 9.73, "refractive_index_at_589_nm": 3.75, "refractive_index_at_589_nm_by_polarisation": {"along a": 3.87, "along b": 3.57, "along c": 3.8}, "birefringence_at_long_wavelengths": 0.183, "birefringence_at_589_nm": 0.303, "abbe_number": null, "onset_of_direct_absorption_at_1_per_μm_eV": 1.89, "onset_above_band_gap_eV": 0.31, "onset_of_direct_absorption_at_10_per_μm_eV": 2.56, "direct_absorption_at_589_nm_per_μm": 2.1, "efficiency_of_an_ideal_solar_cell_0.5_μm_thick_by_direct_absorption_percent": 20.9}, "structure": {"cell": {"a": 4.366, "b": 15.174, "c": 11.509}, "sites": [["Tl", "4c", 0, 0.2483, 0.25], ["Cu", "4c", 0, 0.5316, 0.25], ["Th", "4a", 0, 0, 0], ["Te", "4c", 0, 0.927, 0.25], ["Te", "8f", 0, 0.3623, 0.5686]], "relaxed_in": "r²SCAN+rVV10", "starting_structure": "a calculated one from the Open Quantum Materials Database"}, "ground_state": {"method": "r²SCAN+rVV10", "program": "dft", "energy_above_hull_meV_per_atom": 0, "magnetic_order": "none"}, "notes_on_the_results": {"notes": ["Every transition is moved up by 0.29 eV, which makes the least direct gap 1.70 eV, as in HSE06. The band gap in HSE06 is 1.59 eV, and without phonons nothing is absorbed between the two.", "The transition across r²SCAN+rVV10's least direct gap, at the zone-boundary point k = (0, 1, 0), is weak: its Kane energy 2|p|²/m is 0.13 eV, as a mean over polarisations (0.39 along a, 0.00 along b and 0.00 along c). The first transition at that point whose mean Kane energy is 1 eV or more lies 0.81 eV higher.", "Some polarisation reaches 1 per μm at 1.81 eV, and at 2.01 eV all of them do, a spread of 0.20 eV. By axis, it is first reached at 1.81 eV along a, 1.86 eV along b and 2.01 eV along c.", "Up to 9 eV, the mean ε₂, smoothed, has peaks of 18 at 3.0 eV and 13 at 4.6 eV.", "Light of 589 nm lies above the direct gap, so the index there is the real part of a complex one, which we haven't tested and which can change fast with the wavelength. The mean index rises by 0.8619 from 656 to 486 nm, for an Abbe number of 3.2, which doesn't count, since the crystal absorbs at or near those wavelengths.", "Sunlight (AM1.5G) offers 26.0 mA/cm² above the band gap of 1.59 eV, of which a film 500 nm thick on a mirror, with no reflection at its front, absorbs 17.8. With only the radiative loss of a perfect absorber with that gap, a film's efficiency would be 20.9%.", "Spin–orbit coupling, which is left out, narrows the least direct gap by 0.11 eV, and may move the onsets by as much."]}, "run_times": {"this_property": ["HSE06 single point with band energies (12 atoms, 48 k-points, bands at 3 k-points): 2.4 min on 16 vCPUs (AMD EPYC).", "r²SCAN+rVV10 single point with independent-particle optics, 2 runs (12 atoms, 81 k-points): 42 s (1 k-point for the optics, 44 empty bands) and 12 min (91 empty bands) on 4 vCPUs (AMD EPYC).", "Together these used 89 vCPU-minutes."]}}